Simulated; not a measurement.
{"formula": "RbPuSn2Br8", "space_group": "P-1", "property": "band gap", "method": {"name": "HSE06, without phonons or spin–orbit coupling", "program": "dft", "known_error": "We have no test on such magnets, and in our tests on four magnetic dioxides of actinides HSE06 missed the measured gap by 0.3 eV on average."}, "notes": ["The least direct gap is taken within one spin.", "Spin–orbit coupling, which is left out, splits a partly filled f shell, and may change this gap markedly.", "Coordinates of k are in the reciprocal axes of the conventional cell.", "The remaining notes are on the crystal's structure and ground state.", "A partly filled 5f shell has several states in r²SCAN, and a calculation can end in one that is up to 0.1 eV per atom above the lowest, with another gap and another ranking of the magnetic orders. An order of the 5f electrons can distort a crystal far more here than it really does: in our tests it strained a cubic one by 3.5%.", "r²SCAN puts the filled 5f levels of plutonium too high and the empty ones too low, so the real gap may be much wider than r²SCAN's, as it was by 1.5 to 2 eV in our tests of three dioxides.", "r²SCAN+rVV10 can choose the wrong magnetic order, or give one to a crystal that really has none."], "caution": "The crystal's structure or ground state is in some doubt; see the notes after the results.", "values": {"band_gap_eV": 2.95, "gap_type": "indirect", "valence_top_at": "zone-boundary point k = (0.5, 0, −0.5)", "conduction_bottom_at": "Γ", "least_direct_gap_eV": 3.01, "least_direct_gap_at": "zone-boundary point k = (0.5, 0, −0.5)", "band_gap_with_spin_orbit_eV": null}, "structure": {"cell": {"a": 9.478, "b": 10.783, "c": 9.82, "alpha": 67.34, "beta": 93.92, "gamma": 69.8}, "sites": [["Rb", "2i", 0.1182, 0.4879, 0.7558], ["Pu", "1b", 0, 0, 0.5], ["Pu", "1d", 0.5, 0, 0], ["Sn", "2i", 0.1701, 0.7651, 0.1286], ["Sn", "2i", 0.4271, 0.2614, 0.3779], ["Br", "2i", 0.1261, 0.9669, 0.2539], ["Br", "2i", 0.1578, 0.1925, 0.4633], ["Br", "2i", 0.1805, 0.1345, 0.8705], ["Br", "2i", 0.2253, 0.5586, 0.4143], ["Br", "2i", 0.248, 0.4645, 0.0984], ["Br", "2i", 0.2686, 0.753, 0.7174], ["Br", "2i", 0.4629, 0.0521, 0.2671], ["Br", "2i", 0.4898, 0.7182, 0.1726]], "relaxed_in": "r²SCAN+rVV10", "starting_structure": "a calculated one from the Alexandria database"}, "ground_state": {"method": "r²SCAN+rVV10", "program": "dft", "energy_above_hull_meV_per_atom": 68, "band_gap_eV": 0.95, "band_gap_with_spin_orbit_eV": 0.72, "magnetic_order": "ferromagnetic", "kind_of_order_is_decided_in_this_method": false}, "notes_on_the_results": {"notes": ["Both edges belong to the majority spin.", "HSE06 with spin–orbit coupling isn't set up here for magnets. The change that the coupling makes in r²SCAN+rVV10 would leave a gap of 2.71 eV, but what it does to this partly filled shell there needn't hold in HSE06.", "The remaining notes are on the crystal's structure and ground state.", "The crystal's relaxation began in space group P-1 with 12 atoms in the primitive cell, and didn't keep that symmetry.", "The ground state's moments on plutonium are the spins alone, without the orbital moments that spin–orbit coupling brings. The real moments on plutonium, and their order, may be quite different, or they may vanish.", "The magnetic order is undecided, since the lowest states are too close to rank with confidence."]}, "run_times": {"this_property": ["HSE06 single point with band energies, 2 runs (24 atoms, 8 k-points, bands at 5 k-points, spin-polarised): 14 to 16 min each on 32 vCPUs (Intel Xeon).", "PBEsol+U single point, 2 runs (24 atoms, 8 k-points, spin-polarised): 79 s to 6.7 min each on 4 vCPUs (Intel Xeon).", "PBEsol+U search for the lowest filling of the orbitals (24 atoms, 8 k-points, spin-polarised, light settings): 13 min on 4 vCPUs (Intel Xeon).", "Together these used 18 vCPU-hours."]}}